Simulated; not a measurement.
{"formula": "V2CrRu3", "space_group": "Cmmm", "property": "Bader charges", "method": {"name": "r²SCAN, with Bader's analysis of the density", "program": "our DFT code", "known_error": "In our tests on over 100 crystals, our DFT code's and VASP's mean charges of an element differed by 0.01 e in the median, and by about 0.3 e at most, in perchlorates, where our DFT code's match a calculation with all the electrons."}, "notes": ["A Bader charge is not an oxidation state: in a salt it's usually smaller, and in an alloy it also counts how the atoms share the space.", "Our own script averages the atoms' charges, and gives any maximum of the density on a bond between two like atoms of a non-metal or metalloid to those atoms.", "Electrons between the atoms, as in an electride, count as an atom's unless the density has a maximum there.", "The remaining notes are on the crystal's structure and ground state.", "r²SCAN puts the magnetic metals Cr, Fe and Co too low in energy beside many of their compounds, so one that has been made can seem unstable, most of all where that element is among its competing phases.", "r²SCAN can give a metal moments that are too large, or that the real one lacks, and can choose the wrong order."], "values": {"mean_charges_e": {"V": 1.14, "Cr": 0.78, "Ru": -1.02}, "mean_basin_volumes_Å3": {"V": 9.2, "Cr": 10.1, "Ru": 17.4}}, "structure": {"cell": {"a": 4.249, "b": 12.624, "c": 3.003}, "sites": [["V", "4i", 0, 0.3379, 0], ["Cr", "2a", 0, 0, 0], ["Ru", "2c", 0.5, 0, 0.5], ["Ru", "4j", 0, 0.1721, 0.5]], "relaxed_in": "r²SCAN", "starting_structure": "a calculated one from the Alexandria database"}, "ground_state": {"method": "r²SCAN", "program": "our DFT code", "energy_above_hull_meV_per_atom": 48, "magnetic_order": "ferromagnetic"}, "run_times": {"this_property": ["Our DFT code, r²SCAN single point with Bader charges (6 atoms, 1,080 k-points, spin-polarised): 54 s on 4 vCPUs (AMD EPYC)."]}}